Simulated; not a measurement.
{"formula": "CaAcAgTe3", "space_group": "P2_1/m", "property": "point defect", "of": {"defect": "Li on Ca's site"}, "method": {"name": "HSE06 supercell at one k-point, with the atoms held where r²SCAN+rVV10 left them after a search in PBEsol, and corrected for its size", "program": "VASP 6.6.1, with our DFT code for the band gap and the permittivities, and pydefect 0.10.1 for the correction", "known_error": "Only two deep acceptors' levels were checked, which were 0.06 and 0.13 eV deeper than measured."}, "notes": ["Charges from +1 to −1 were calculated, in a supercell of 48 atoms whose images lie 11.8 Å apart. There, at one mean-value k-point, away from Γ, VASP relaxed eight defect structures with PBEsol, and then, with r²SCAN+rVV10, the best at each charge that the defect held. A relaxation stops, often at its first step in the second functional, once it is predicted to gain under 4 meV more in the first or 8 meV in the second, and that gain is counted. One that runs out of steps may have up to 50 meV left. The size correction (after Kumagai and Oba) uses a static permittivity of 12.0 to 15.8 by axis.", "Only the nearest neighbours are listed, so longer bonds may be left out.", "The remaining notes are on the crystal's structure and ground state.", "r²SCAN+rVV10 puts Cu's and Ag's filled d levels too high, so such a compound's gap is typically 0.6 to 1.1 eV too narrow, and can close.", "With spin–orbit coupling a gap in r²SCAN+rVV10 is usually too narrow, so it needn't be nearer the real one than the gap without."], "caution": "Some of these results are doubtful; see the notes after them.", "structure": {"cell": {"a": 9.079, "b": 4.47, "c": 9.881, "beta": 103.24}, "sites": [["Ag", "2e", 0.0786, 0.25, 0.0779], ["Ca", "2e", 0.6677, 0.25, 0.6609], ["Ac", "2e", 0.1873, 0.25, 0.7414], ["Te", "2e", 0.093, 0.25, 0.3696], ["Te", "2e", 0.5739, 0.25, 0.3353], ["Te", "2e", 0.7505, 0.25, 0.9899]], "relaxed_in": "r²SCAN+rVV10", "starting_structure": "a calculated one from the Alexandria database"}, "values": {"host_band_gap_eV": 1.48, "stable_charges": [0, -1], "transition_levels": [{"charges": "0/-1", "above_valence_band_eV": null, "below_conduction_band_eV": null}]}, "ground_state": {"method": "r²SCAN+rVV10", "program": "our DFT code", "energy_above_hull_meV_per_atom": 21, "magnetic_order": "none"}, "notes_on_the_results": {"notes": ["VASP then ran HSE06 on two of the defect's structures and on the perfect cell, with the atoms held. Those are the states that were stable in r²SCAN or might become so, and the hybrid hasn't tested any other charge. The valence-band top is the perfect cell's highest level, moved by r²SCAN's step from its k-point to the true top, and the gap of 1.5 eV is HSE06's by our DFT code. These values leave out spin–orbit coupling, which narrows the ground state's gap by 0.21 eV.", "A carrier is widely spread in the hybrid. In so small a cell its exchange with itself and the size correction then make its level too deep, so that isn't settled. In our tests such acceptors came out 0.15 to 0.35 eV deeper than measured.", "As the Fermi level rises through the gap, the defect's charge goes from 0 to −1. (0/−1) isn't settled, and came out 0.05 eV above the valence-band top and 1.43 eV below the conduction-band bottom. No positive state was found to be stable in the gap.", "Counting from the valence-band top, the study from r²SCAN+rVV10's energies, in the same gap, has (0/−1) shallow, about 0.037 eV from the valence-band top by a hydrogen-like model.", "At a charge of −1, it has 6 Te at 2.97 to 3.27 Å and 2 Ag at 3.82 to 3.87 Å, where Ca had 6 Te at 3.13 to 3.18 Å and 2 Ag at 3.77 Å. At a charge of 0, with one unpaired electron and 49% of the atoms' spin on eight Te, it has 6 Te at 2.97 to 3.27 Å and 2 Ag at 3.83 to 3.87 Å, where Ca had 6 Te at 3.13 to 3.18 Å and 2 Ag at 3.77 Å.", "At a charge of 0 a carrier has a wide orbital, which in so small a cell gains up to 0.08 eV too much by exchange with itself, so it may be bound that much less."]}, "run_times": {"this_property": ["Our DFT code, r²SCAN single point, 2 runs (12 atoms): 26 s (30 k-points) and 66 s (100 k-points) on 4 vCPUs (Intel Xeon).", "Our DFT code, r²SCAN single point with band energies (12 atoms, 30 k-points, bands at 68 k-points): 12 s on 16 vCPUs (AMD EPYC).", "Our DFT code, r²SCAN single point with band energies, 3 runs (12 atoms): from 30 s (30 k-points, bands at 20 k-points) to 34 s (48 k-points, bands at 4 k-points) on 4 vCPUs (Intel Xeon), summing to 98 s.", "Our DFT code, HSE06 single point with band energies (12 atoms, 30 k-points, bands at 3 k-points): 2.8 min on 32 vCPUs (Intel Xeon).", "Our DFT code, r²SCAN DFPT Γ-point phonons, permittivity and Born charges with their ground state (12 atoms, 72 k-points, 192-point k-mesh for the field's response in a reduced basis): 14 min on 16 vCPUs (AMD EPYC).", "pydefect, finite-size charge corrections, 12 runs: 2 to 3 s each on 4 vCPUs (Intel Xeon), summing to 31 s.", "Its runs, timed or not, include those on the perfect crystal, and the semilocal search for the defect's structures."]}}